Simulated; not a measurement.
{"formula": "C7H3Cl2N", "space_group": "C2/m", "property": "spin–orbit splittings at the band edges", "method": {"name": "r²SCAN with spin–orbit coupling", "program": "dft", "known_error": "In our tests on 11 semiconductors with no atom heavier than tellurium, r²SCAN's split-off energies were typically 5% under the measured ones (in Carrier and Wei, arXiv:cond-mat/0403409), while its gaps are usually too narrow, and its spin splittings have had only one test against measurement (Sakano et al., arXiv:1205.3005)."}, "notes": ["The bands, and so the gap, were made self-consistent with spin–orbit coupling, with no atom moved.", "The crystal has an inversion, which with time reversal keeps every level twofold, so no band's spins are split.", "Coordinates of k are in the reciprocal axes of the conventional cell.", "The remaining notes are on the crystal's structure and ground state.", "In a crystal of molecules, the gap in r²SCAN+rVV10 was typically 35 to 45% narrower than by G₀W₀ in our tests."], "values": {"r²SCAN_gap_without_the_coupling_eV": 3.36, "r²SCAN_gap_with_the_coupling_eV": 3.36, "valence_top_at": "zone-boundary point k = (0, 1, 0)", "conduction_bottom_at": "zone-boundary point k = (1, 0, −0.5)", "valence_spin_splitting_meV": 0, "valence_spin_splitting_coefficient_α_eV_Å": 0, "conduction_spin_splitting_meV": 0, "conduction_spin_splitting_coefficient_α_eV_Å": 0}, "structure": {"cell": {"a": 17.845, "b": 20.435, "c": 3.731, "beta": 101.47}, "sites": [["C", "4g", 0, 0.1117, 0], ["C", "4g", 0, 0.2481, 0], ["C", "4g", 0, 0.3174, 0], ["C", "4i", 0.1771, 0, 0.5784], ["C", "4i", 0.2502, 0, 0.4851], ["C", "4i", 0.3936, 0, 0.2943], ["C", "8j", 0.0628, 0.145, 0.9236], ["C", "8j", 0.0626, 0.2127, 0.9242], ["C", "8j", 0.1412, 0.4407, 0.6564], ["C", "8j", 0.2123, 0.441, 0.561], ["H", "4g", 0, 0.0587, 0], ["H", "4i", 0.4488, 0, 0.2151], ["H", "8j", 0.1111, 0.1187, 0.8609], ["H", "8j", 0.1133, 0.3949, 0.6914], ["N", "4g", 0, 0.3741, 0], ["N", "4i", 0.1174, 0, 0.6559], ["Cl", "8j", 0.1399, 0.2553, 0.8301], ["Cl", "8j", 0.2443, 0.1318, 0.5113]], "relaxed_in": "r²SCAN+rVV10", "starting_structure": "a measured one from the Crystallography Open Database"}, "ground_state": {"method": "r²SCAN+rVV10", "program": "dft", "energy_above_hull_meV_per_atom": 321, "magnetic_order": "none"}, "notes_on_the_results": {"notes": ["Without the coupling, neither edge is a threefold level that lies clear of the other bands, so no split-off energy is given.", "The remaining notes are on the crystal's structure and ground state.", "Its volume ends 5% smaller than in the measured structure from which it began. The calculation leaves out thermal and zero-point expansion."]}, "run_times": {"this_property": ["r²SCAN single point, 2 runs (52 atoms): 19 s (64 k-points) and 23 s (20 k-points) on 16 vCPUs (Intel Xeon).", "r²SCAN single point with band energies, 2 runs (52 atoms, 20 k-points): 8 s (bands at 10 k-points) and 24 s (bands at 48 k-points) on 16 vCPUs.", "r²SCAN+SOC single point with band energies (52 atoms, 20 k-points, with a search for the band edges over many further k-points): 29 s on 16 vCPUs (AMD EPYC).", "Together these used 27 vCPU-minutes."]}}